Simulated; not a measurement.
{"formula": "K5AuO2I2", "space_group": "Pbam", "property": "refractive index and optical absorption", "method": {"name": "r²SCAN+rVV10 by independent particles, moved to HSE06's gap, without excitons, local fields, phonons or spin–orbit coupling", "program": "dft", "known_error": "In our tests on 54 crystals with direct gaps over 1.2 eV, it missed the refractive index measured below the gap by 3% on average, while Abbe numbers were about a quarter too high, and absorption near the edge was often only half the measured."}, "notes": ["If p, d or f levels of Au and I form a band edge, spin–orbit coupling mixes them, which can brighten a weak or forbidden transition, though not one that parity forbids, and can shrink the spread between polarisations.", "The onsets share the error of HSE06's gap. In our tests on 150 semiconductors to which it gave 1 to 4 eV, HSE06 missed the measured gap by 0.3 eV on average, and was up to about 1 eV too narrow in ionic ones.", "The remaining notes are on the crystal's structure and ground state.", "In our tests on compounds of Rh, Ir, Pd, Pt or Au with oxygen or a halogen, the gap in r²SCAN+rVV10 was typically 30 to 50% narrower than HSE06's, which may itself be too wide."], "caution": "Some of these results are doubtful; see the notes after them.", "values": {"refractive_index_at_long_wavelengths": 1.82, "electronic_permittivity": 3.33, "refractive_index_at_589_nm": 1.87, "refractive_index_at_589_nm_by_polarisation": {"along a": 1.88, "along b": 1.89, "along c": 1.84}, "birefringence_at_long_wavelengths": 0.042, "birefringence_at_589_nm": 0.05, "abbe_number": 25, "onset_of_direct_absorption_at_1_per_μm_eV": 3.83, "onset_above_band_gap_eV": 0.37, "onset_of_direct_absorption_at_10_per_μm_eV": 4.54, "direct_absorption_at_589_nm_per_μm": 0, "efficiency_of_an_ideal_solar_cell_0.5_μm_thick_by_direct_absorption_percent": 0.4}, "structure": {"cell": {"a": 7.131, "b": 13.928, "c": 5.459}, "sites": [["K", "2a", 0, 0, 0], ["K", "4g", 0.0966, 0.2608, 0], ["K", "4h", 0.1684, 0.6008, 0.5], ["Au", "2c", 0, 0.5, 0], ["O", "4g", 0.1837, 0.6108, 0], ["I", "4h", 0.1537, 0.8551, 0.5]], "relaxed_in": "r²SCAN+rVV10", "starting_structure": "a measured one from the Crystallography Open Database"}, "ground_state": {"method": "r²SCAN+rVV10", "program": "dft", "energy_above_hull_meV_per_atom": 0, "magnetic_order": "none"}, "notes_on_the_results": {"notes": ["Every transition is moved up by 0.88 eV, which makes the least direct gap 3.45 eV, as in HSE06. That is also its band gap.", "The transition across r²SCAN+rVV10's least direct gap, at Γ, is forbidden or nearly so: its Kane energy 2|p|²/m is under 0.01 eV. The first transition at that point whose mean Kane energy is 1 eV or more lies 1.27 eV higher.", "Direct absorption that is under 1 per μm, but can still matter in a thick piece, begins at the least direct gap of 3.45 eV.", "Some polarisation reaches 1 per μm at 3.80 eV, and at 3.89 eV all of them do, a spread of 0.08 eV. By axis, it is first reached at 3.89 eV along a, 3.81 eV along b and 3.80 eV along c.", "Up to 10 eV, the mean ε₂, smoothed, has peaks of 5.7 at 7.0 eV and 4.7 at 8.7 eV.", "Spin–orbit coupling, which is left out, narrows the least direct gap by 0.06 eV, and may move the onsets by as much."]}, "run_times": {"this_property": ["HSE06 single point with band energies (20 atoms, 30 k-points, bands at 7 k-points): 46 s on 32 vCPUs (AMD EPYC).", "r²SCAN+rVV10 single point with independent-particle optics, 2 runs (20 atoms, 40 k-points): 70 s (1 k-point for the optics, 42 empty bands) and 19 min (97 empty bands) on 4 vCPUs (AMD EPYC).", "Together these used 1.8 vCPU-hours."]}}